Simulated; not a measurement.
{"formula": "BiVO4", "space_group": "I4_1/amd", "property": "doping limits", "method": {"name": "r²SCAN supercells of the charged native defects, at one k-point, corrected for their size, and set against HSE06's band edges", "program": "VASP 6.6.1, with our DFT code for the band edges and the permittivity, and pydefect 0.10.1 for the correction", "known_error": "Where two crystals' limits differed by 0.75 eV or more, the one with the lower value had reached the higher measured carrier density in 26 of 26 p-type pairs, mostly against three oxides, and 36 of 47 n-type ones, and in wide gaps the limits can be too hopeful by 0.7 eV or more."}, "notes": ["The limits are from vacancies of Bi, V and O; the vacancy of a whole VO₄ ion; interstitial Bi, V and O; the antisites O on V, O on Bi, V on O, V on Bi, Bi on O and Bi on V. Net charges are in brackets, with any spin. With its electrons paired, each is taken at its usual charges, or, if it has none, at growing charges of both signs, up to one that is too great for it, and beyond 4 only as far as its ions' full charges lead. Unpaired electrons are tried where one of those states has a level for them. A listed state needn't be the defect's stable one anywhere in the gap, and at a high charge may include carriers that the host traps beside it. No molecular ion was calculated as an interstitial. The supercell has 48 atoms, and its images lie 9.7 Å apart. There, at one mean-value k-point, away from Γ, VASP relaxed 100 defect structures with PBEsol, and then, with r²SCAN, each defect's best at each charge that it held. A relaxation stops, often at its first step in the second functional, once it is predicted to gain under 4 meV more in the first or 8 meV in the second, and that gain is counted. One that runs out of steps may have up to 50 meV left. The size correction (after Kumagai and Oba) uses a static permittivity of 49 to 52 by axis.", "A limit is the Fermi level at which the first of these native defects costs nothing, and says nothing of whether a dopant dissolves or is shallow.", "The remaining notes are on the crystal's structure and ground state.", "With spin–orbit coupling a gap in r²SCAN is usually too narrow, so it needn't be nearer the real one than the gap without."], "caution": "Some of these results are doubtful; see the notes after them.", "structure": {"origin_choice": 2, "cell": {"a": 7.303, "c": 6.441}, "sites": [["Bi", "4a", 0, 0.75, 0.125], ["V", "4b", 0, 0.25, 0.375], ["O", "16h", 0, 0.0689, 0.2059]], "relaxed_in": "r²SCAN", "starting_structure": "a measured one from the Crystallography Open Database"}, "values": {"host_band_gap_eV": 3.74, "p_type_limit_above_valence_band_eV": null, "n_type_limit_below_conduction_band_eV": 0.57, "growth_for_these_limits": "the best for each doping"}, "ground_state": {"method": "r²SCAN", "program": "our DFT code", "energy_above_hull_meV_per_atom": 0, "magnetic_order": "none"}, "notes_on_the_results": {"notes": ["Aligned by the mean electrostatic potential, HSE06's valence-band top lies 0.46 eV below r²SCAN's, and its conduction-band bottom 0.42 eV above r²SCAN's, whose gap is 2.87 eV with the supercell's settings. These values leave out spin–orbit coupling, which narrows the ground state's gap by 0.20 eV. HSE06 can make a gap this wide too narrow, and both limits too hopeful. In our tests the limits were up to 0.7 eV too hopeful in main-group oxides and nitrides, and the gaps fell shortest in salts, while those of titanates and a tantalate were about right. The chemical potentials are bounded by the crystal's competing phases, calculated in our DFT code with r²SCAN at 0 K, and by O₂ at 1000 K and 1 bar, with free energies from CODATA and the NIST-JANAF tables. Any lower form of its own formula is ignored.", "p-type limit: not settled, since the whole cell rearranged around V on O (7+) and V on O (6+), which might pin first. The structures that did settle put it at 1.40 eV or more, counted from the valence-band top into the gap. With the Fermi level at that value, the VO₄ vacancy (3+) costs nothing. This is with chemical potentials, counted from the elements at 0 K, of −2.37 eV for Bi, −5.92 eV for V and −1.10 eV for O, in equilibrium with O₂ gas at 1000 K and 1 bar and solid V₂O₅ from our own calculations. The limit depends on how stable solid V₂O₅ really is, for which only a predicted structure was used.", "In that growth, with the Fermi level at the valence-band top, the formation energies, in the order in which the donors would pin it, are −4.19 eV for the VO₄ vacancy (3+), −6.22 eV for interstitial V (5+), −4.85 eV for interstitial V (4+, spin 1/2), −1.98 eV for the O vacancy (2+), −2.44 eV for interstitial Bi (3+), −4.02 eV for interstitial Bi (5+), −3.43 eV for V on O (5+, spin 1), −2.50 eV for Bi on O (4+, spin 1/2), −2.64 eV for Bi on O (5+), −0.95 eV for V on Bi (2+), −0.78 eV for V on O (4+, spin 1/2), 0.57 eV for Bi on O (3+), 1.02 eV for V on O (3+, spin 2), 0.42 eV for V on Bi (+, spin 1/2), 0.71 eV for the O vacancy (+, spin 1/2), 6.15 eV for O on V (4+, spin 3/2), 3.28 eV for Bi on O (2+, spin 1/2), 3.78 eV for V on O (2+, spin 3/2), 6.34 eV for O on V (3+), 6.94 eV for O on V (2+, spin 1/2), 5.68 eV for Bi on O (+), 6.95 eV for V on O (+, spin 1) and 7.93 eV for O on V (+, spin 1). Around the VO₄ vacancy (3+), its 2 nearest Bi (at first 3.22 Å away) move about 0.15 Å outwards, counted from where the ion's middle was.", "n-type limit: 0.57 eV, counted from the conduction-band bottom into the gap. With the Fermi level there, the V vacancy (5−) costs nothing. This is in the growth that favours n-type doping most, with chemical potentials, counted from the elements at 0 K, of 0.00 eV for Bi, −3.21 eV for V and −2.37 eV for O, in equilibrium with elemental Bi and solid V₅O₉.", "In that growth, with the Fermi level at the conduction-band bottom, the formation energies, in the order in which the acceptors would pin it, are −2.84 eV for the V vacancy (5−), −0.56 eV for the Bi vacancy (3−), −0.06 eV for interstitial O (2−), 0.32 eV for the V vacancy (4−, spin 1/2), 0.61 eV for O on Bi (5−), 2.23 eV for O on V (5−), 2.04 eV for O on Bi (4−, spin 1/2), 1.30 eV for Bi on V (2−), 3.63 eV for O on V (4−, spin 1/2), 4.46 eV for O on Bi (3−), 5.82 eV for O on V (3−), 2.17 eV for interstitial O (−, spin 1/2), 5.01 eV for O on Bi (2−, spin 1/2), 2.81 eV for Bi on V (−, spin 1/2), 7.50 eV for O on V (2−, spin 1/2), 6.50 eV for V on O (−), 7.97 eV for O on Bi (−) and 10.23 eV for O on V (−). For Bi on O (−) there is only a rough estimate from PBEsol, by which it would pin the Fermi level later. Around the V vacancy (5−), its 4 nearest O (at first 1.71 Å away) move about 0.2 Å outwards.", "Interstitial Bi (6+), interstitial Bi (4+) and O on Bi (+) are left out, since each doesn't hold that charge here, and takes electrons from the valence band or from distant atoms. The V vacancy (6−), O on V (7−), O on V (6−), V on O (3−), V on O (2−), Bi on O (3−) and Bi on O (2−) are left out, since each doesn't hold that charge here, and gives electrons to the conduction band or to distant atoms. Whether a defect holds a charge was tested only in PBEsol or r²SCAN, so a state that is left out might be held with the Fermi level between r²SCAN's band edge and HSE06's.", "Another form of this crystal is 1 meV per atom lower, so this one may be unstable to a distortion that this supercell can't hold.", "The remaining notes are on the crystal's structure and ground state.", "Without spin–orbit coupling, a wide gap in r²SCAN of an oxide of Bi is typically within about 10% of the measured edge of absorption."]}, "run_times": {"this_property": ["Our DFT code, r²SCAN single point (12 atoms, 4×4×4 k-mesh): 8 s on 4 vCPUs (AMD EPYC).", "Our DFT code, HSE06 single point with band energies (12 atoms, 4×4×4 k-mesh, bands at 3 k-points): 38 s on 16 vCPUs (AMD EPYC).", "Our DFT code, r²SCAN single point with band energies (12 atoms, 5×5×5 k-mesh, bands at 4 k-points): 7 s on 4 vCPUs (AMD EPYC).", "Our DFT code, r²SCAN DFPT Γ-point phonons, permittivity and Born charges with their ground state (12 atoms, 5×5×5 k-mesh, further k-points of its own for the field's response): 34 s on 16 vCPUs (AMD EPYC).", "pydefect, finite-size charge corrections, 154 runs: 2 to 5 s each on 4 vCPUs, summing to 6.3 min.", "Its runs, timed or not, include those on the perfect crystal, and any on an element, but not those behind its hull of competing phases."]}}